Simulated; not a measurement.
{"formula": "ScUS3", "space_group": "Cmcm", "property": "refractive index and optical absorption", "method": {"name": "r²SCAN by independent particles, moved to HSE06's gap, without excitons, local fields, phonons or spin–orbit coupling", "program": "dft", "known_error": "We have no test on magnets, and in our tests on 54 other crystals with direct gaps over 1.2 eV, it missed the refractive index measured below the gap by 3% on average."}, "notes": ["Spin–orbit coupling, which is left out, splits a partly filled f shell, and may change the gap and this spectrum markedly.", "The onsets share the error of HSE06's gap. We have no test on such magnets, and in our tests on four magnetic dioxides of actinides HSE06 missed the measured gap by 0.3 eV on average.", "The remaining notes are on the crystal's structure and ground state.", "A partly filled 5f shell has several states in r²SCAN, and a calculation can end in one that is up to 0.1 eV per atom above the lowest, with another gap and another ranking of the magnetic orders.", "The ground state's moments on uranium are the spins alone, without the orbital moments that spin–orbit coupling brings. The real moments on uranium, and their order, may be quite different, or they may vanish.", "r²SCAN puts the filled 5f levels of uranium too high and the empty ones too low, so the real gap may be much wider than r²SCAN's.", "The ground state's two gaps alone don't show whether spin–orbit coupling has inverted the bands.", "r²SCAN can choose the wrong magnetic order, or give one to a crystal that really has none."], "caution": "Some of these results are doubtful; see the notes after them.", "values": {"refractive_index_at_long_wavelengths": 5.25, "electronic_permittivity": 27.5, "refractive_index_at_589_nm": 2.61, "refractive_index_at_589_nm_by_polarisation": {"along a": 2.44, "along b": 2.59, "along c": 2.8}, "birefringence_at_long_wavelengths": 2.785, "birefringence_at_589_nm": 0.369, "abbe_number": null, "onset_of_direct_absorption_at_1_per_μm_eV": 0.22, "onset_above_band_gap_eV": 0.06, "onset_of_direct_absorption_at_10_per_μm_eV": 0.32, "direct_absorption_at_589_nm_per_μm": 9.5, "efficiency_of_an_ideal_solar_cell_0.5_μm_thick_by_direct_absorption_percent": 0.6}, "structure": {"cell": {"a": 3.76, "b": 12.221, "c": 9.224}, "sites": [["Sc", "4a", 0, 0, 0], ["U", "4c", 0, 0.2526, 0.25], ["S", "4c", 0, 0.9192, 0.25], ["S", "8f", 0, 0.3596, 0.5605]], "relaxed_in": "r²SCAN", "starting_structure": "a calculated one from the Materials Project"}, "ground_state": {"method": "r²SCAN", "program": "dft", "energy_above_hull_meV_per_atom": 0, "magnetic_order": "antiferromagnetic"}, "notes_on_the_results": {"notes": ["Every transition is moved down by 0.08 eV, which makes the least direct gap 0.17 eV, as in HSE06. That is also its band gap, to within 0.02 eV.", "The transition across r²SCAN's least direct gap is forbidden or nearly so: its Kane energy 2|p|²/m is under 0.01 eV. No transition at that point up to 3.0 eV higher has a mean Kane energy of 1 eV.", "The polarisations' onsets lie close together: their spread, from where one reaches 1 per μm to where all do, is 0.02 eV.", "Up to 7 eV, the mean ε₂, smoothed, has peaks of 24 at 0.4 eV and 8.8 at 4.0 eV.", "Light of 589 nm lies above the direct gap, so the index there is the real part of a complex one, which we haven't tested and which can change fast with the wavelength. The mean index rises by 0.5586 from 656 to 486 nm, for an Abbe number of 2.9, which doesn't count, since the crystal absorbs at or near those wavelengths.", "Sunlight (AM1.5G) offers 69.0 mA/cm² above the band gap of 0.16 eV, of which a film 500 nm thick on a mirror, with no reflection at its front, absorbs 69.0. With only the radiative loss of a perfect absorber with that gap, a film's efficiency would be 0.6%.", "In a magnet one shift for all transitions is crude, and those within an ion's own shell, which colour many such crystals, are missing. With uranium, spin–orbit coupling could lower the edge by as much as 1.2 eV. If p, d or f levels of uranium form a band edge, spin–orbit coupling mixes them, which can brighten a weak or forbidden transition, though not one that parity forbids. r²SCAN misplaces the f levels of uranium, so the transitions from or to them are unreliable."]}, "run_times": {"this_property": ["HSE06 single point with band energies, 3 runs (20 atoms, 24 k-points, spin-polarised): from 9.9 min (bands at 5 k-points) to 12 min (bands at 8 k-points) on 16 vCPUs (AMD EPYC), summing to 34 min.", "HSE06 single point with band energies (20 atoms, 24 k-points, bands at 8 k-points, spin-polarised): 7.2 min on 32 vCPUs (AMD EPYC).", "PBEsol+U single point, 2 runs (20 atoms, 6 k-points, spin-polarised): 13 to 25 s each on 4 vCPUs (AMD EPYC).", "PBEsol+U search for the lowest filling of the orbitals (20 atoms, 6 k-points, spin-polarised, light settings): 28 s on 4 vCPUs (AMD EPYC).", "r²SCAN single point with independent-particle optics, 2 runs (20 atoms, 216 k-points, spin-polarised): 41 s (1 k-point for the optics, 93 empty bands) and 24 min (149 empty bands) on 16 vCPUs (AMD EPYC).", "Together these used 19 vCPU-hours."]}}